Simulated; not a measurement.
{"formula": "CaLaAgTe3", "space_group": "P2_1/m", "property": "point defect", "of": {"defect": "La vacancy"}, "method": {"name": "HSE06 supercell at one k-point, with the atoms held where r²SCAN+rVV10 left them after a search in PBEsol, and corrected for its size", "program": "VASP 6.6.1, with our DFT code for the band gap and the permittivities, and pydefect 0.10.1 for the correction"}, "notes": ["Charges from +3 to −3 were calculated, in a supercell of 48 atoms whose images lie 11.7 Å apart. There, at one mean-value k-point, away from Γ, VASP relaxed 35 defect structures with PBEsol, and then, with r²SCAN+rVV10, the best at each charge that the defect held. A relaxation stops, often at its first step in the second functional, once it is predicted to gain under 4 meV more in the first or 8 meV in the second, and that gain is counted. One that runs out of steps may have up to 50 meV left. The size correction (after Kumagai and Oba) uses a static permittivity of 12.6 to 17.5 by axis.", "Only the nearest neighbours are listed, so longer bonds may be left out.", "The remaining notes are on the crystal's structure and ground state.", "r²SCAN+rVV10 puts Cu's and Ag's filled d levels too high, so such a compound's gap is typically 0.6 to 1.1 eV too narrow, and can close.", "With spin–orbit coupling a gap in r²SCAN+rVV10 is usually too narrow, so it needn't be nearer the real one than the gap without."], "caution": "Some of these results are doubtful; see the notes after them.", "values": {"host_band_gap_eV": 1.25, "stable_charges": null, "transition_levels": [{"charges": "+1/-3", "above_valence_band_eV": null, "below_conduction_band_eV": null}]}, "structure": {"cell": {"a": 8.944, "b": 4.37, "c": 9.805, "beta": 102.97}, "sites": [["Ag", "2e", 0.0803, 0.25, 0.0794], ["Ca", "2e", 0.6685, 0.25, 0.6651], ["La", "2e", 0.1865, 0.25, 0.7419], ["Te", "2e", 0.0867, 0.25, 0.3697], ["Te", "2e", 0.5815, 0.25, 0.3374], ["Te", "2e", 0.7459, 0.25, 0.9963]], "relaxed_in": "r²SCAN+rVV10", "starting_structure": "a calculated one from the Alexandria database"}, "ground_state": {"method": "r²SCAN+rVV10", "program": "our DFT code", "energy_above_hull_meV_per_atom": 21, "magnetic_order": "none"}, "notes_on_the_results": {"notes": ["VASP then ran HSE06 on four of the defect's structures and on the perfect cell, with the atoms held. Those are the states that were stable in r²SCAN or might become so, and the hybrid hasn't tested any other charge. The valence-band top is the perfect cell's highest level, moved by r²SCAN's step from its k-point to the true top, and the gap of 1.3 eV is HSE06's by our DFT code. These values leave out spin–orbit coupling, which narrows the ground state's gap by 0.20 eV.", "As the Fermi level rises through the gap, the defect's charge seems to go from +1 to −3. (+1/−3) isn't settled: at a charge of −2, no state was found that holds its hole, but with a calculated band mass of 0.52 free-electron masses that would be bound too tightly for a hydrogen-like model. Whatever that state's energy, the charges −1 and −3 cross 0.38 eV above the valence-band top and 0.87 eV below the conduction-band bottom. The charge of +1 may not be stable at all, since the state at a charge of −2 may lie lower.", "Counting from the valence-band top, the study from r²SCAN+rVV10's energies, in the same gap, has (+1/−3) unsettled at 0.33 eV.", "At a charge of −3, its 7 nearest Te (at first 3.23 to 3.56 Å away) move about 0.05 Å outwards, and its 3 nearest Ag (at first 3.64 to 3.93 Å away) move about 0.05 Å inwards. At a charge of +1, one Te atom nearby moves 2.4 Å towards the site, and then has 4 Te at 2.85 to 3.48 Å.", "At a charge of −1 or above, the vacancy's holes can bond the anions around it in many ways. So further starting structures brought those anions together, or moved one towards the empty site. The most promising new structures, if any, were also relaxed in r²SCAN+rVV10, and count where it finds them clearly lower. A still lower one isn't ruled out. Much of the conduction-band bottom lies on La, whose 4f levels r²SCAN+rVV10 misplaces, so the defect's levels are less sure than usual.", "These further numbers aren't settled. By HSE06's own states, at +1, 0, −1 and −3, (+1/−3) lies 0.40 eV above the valence-band top."], "on_the_method": {"known_error": "This sort of defect wasn't checked systematically, but donors' levels deeper than 0.1 eV were 0.3 eV from measured ones on average, and anion vacancies' 0.5 eV."}}, "run_times": {"this_property": ["Our DFT code, r²SCAN single point, 2 runs (12 atoms): 14 s (24 k-points) and 23 s (100 k-points) on 4 vCPUs (AMD EPYC).", "Our DFT code, r²SCAN single point with band energies, 2 runs (12 atoms, 72 k-points): 11 s (bands at 33 k-points) and 19 s (bands at 124 k-points) on 16 vCPUs (AMD EPYC).", "Our DFT code, r²SCAN single point with band energies, 2 runs (12 atoms): 15 s (48 k-points, bands at 4 k-points) and 20 s (72 k-points, bands at 22 k-points) on 4 vCPUs.", "Our DFT code, HSE06 single point with band energies (12 atoms, 48 k-points, bands at 3 k-points): 2.3 min on 32 vCPUs (Intel Xeon).", "Our DFT code, HSE06 single point (12 atoms, 48 k-points): 97 s on 32 vCPUs (Intel Xeon).", "Our DFT code, r²SCAN DFPT Γ-point phonons, permittivity and Born charges with their ground state (12 atoms, 72 k-points, further k-points of its own for the field's response): 1.9 min on 16 vCPUs (AMD EPYC).", "pydefect, finite-size charge corrections, 43 runs: 2 to 4 s each on 4 vCPUs, summing to 1.9 min.", "Its runs, timed or not, include those on the perfect crystal, and the semilocal search for the defect's structures."]}}